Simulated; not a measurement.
{"formula": "VPt2Zn", "space_group": "P4/mmm", "property": "plasma frequency and Fermi velocity", "method": {"name": "r²SCAN", "program": "The DFT code and BoltzTraP2 26.3.1", "known_error": "In our tests on 28 metals, its plasma frequencies missed the measured ones by 13% in the median and were mostly too high, most of all in the magnets Fe and FeSn, at 1.7 and 2.6 times the measured."}, "notes": ["BoltzTraP2 interpolated the bands from 792 irreducible k-points. The sums over the Fermi surface are at 300 K, without spin–orbit coupling, averaged over magnetic domains. The plasma frequency is Drude's, unscreened. All electrons are taken to have one mean free path λ, which isn't calculated. Correlations that make electrons heavier are left out.", "These are the figures of the magnetic order that is given, and can change much with that order."], "caution": "The crystal's structure or ground state is in some doubt; see the notes after the results.", "structure": {"cell": {"a": 2.793, "c": 7.332}, "sites": [["V", "1a", 0, 0, 0], ["Pt", "2h", 0.5, 0.5, 0.2513], ["Zn", "1b", 0, 0, 0.5]], "relaxed_in": "r²SCAN", "starting_structure": "a calculated one from the Alexandria database"}, "values": {"plasma_frequency_eV": 4.15, "rms_fermi_velocity_1e5_m_per_s": 5.1, "resistivity_times_mean_free_path_1e-16_ohm_m2": 15.8, "lowest_plasma_frequency_eV": 4.15, "highest_plasma_frequency_eV": 4.16, "resistivity_times_mean_free_path_along_best_axis_1e-16_ohm_m2": 15.3, "resistivity_times_mean_free_path_along_worst_axis_1e-16_ohm_m2": 16.9}, "ground_state": {"method": "r²SCAN", "program": "dft", "energy_above_hull_meV_per_atom": 0, "magnetic_order": "antiferromagnetic"}, "notes_on_the_results": {"notes": ["The plasma frequency is 4.15 eV in the ab plane and 4.16 along c, with a root mean square of 4.15. On their own k-mesh, these sums have 0.36 states per eV and atom at the Fermi level.", "The resistivity times λ is 15.3 × 10⁻¹⁶ Ω m² in the ab plane and 16.9 along c, with a harmonic mean of 15.8.", "The remaining notes are on the crystal's structure and ground state.", "Only some starts reach its moments, and DFT often gives such a metal moments that the real one lacks, so this one's may not be real.", "In its magnetic order, a distortion strains the crystal by up to 0.4%, which is averaged out in the structure that is given."]}, "run_times": {"this_property": ["r²SCAN single point with band energies, 6 runs (8 atoms, 1,944 k-points, spin-polarised): from 28 s (bands at 138 k-points) to 40 s (bands at 396 k-points) on 16 vCPUs (AMD EPYC), summing to 3.5 min.", "BoltzTraP2, band interpolation and Boltzmann transport, 3 runs (8 atoms, 16 bands): from 10 s (138 irreducible k-points) to 16 s (299 irreducible k-points) on 4 vCPUs (AMD EPYC), summing to 40 s.", "Together these used 58 vCPU-minutes."]}}